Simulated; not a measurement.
{"formula": "Ca2AlO3Cl", "space_group": "P4/nmm", "property": "Bader charges", "method": {"name": "r²SCAN+rVV10, with Bader's analysis of the density", "program": "our DFT code", "known_error": "In our tests on over 100 crystals, our DFT code's and VASP's mean charges of an element differed by 0.01 e in the median, and by about 0.3 e at most, in perchlorates, where our DFT code's match a calculation with all the electrons."}, "notes": ["A Bader charge is not an oxidation state: in a salt it's usually smaller, and in an alloy it also counts how the atoms share the space.", "Our own script averages the atoms' charges, and gives any maximum of the density on a bond between two like atoms of a non-metal or metalloid to those atoms.", "The remaining notes are on the crystal's structure and ground state.", "The gap in r²SCAN+rVV10 is typically 20 to 30% too narrow, by our tests."], "values": {"mean_charges_e": {"Ca": 1.57, "Al": 2.57, "O": -1.63, "Cl": -0.82}, "mean_basin_volumes_Å3": {"Ca": 11.6, "Al": 3.3, "O": 13.6, "Cl": 26.8}}, "structure": {"origin_choice": 2, "cell": {"a": 3.665, "c": 14.015}, "sites": [["Ca", "2c", 0.25, 0.25, 0.089], ["Ca", "2c", 0.25, 0.25, 0.3303], ["Al", "2c", 0.25, 0.25, 0.8001], ["O", "2c", 0.25, 0.25, 0.9281], ["O", "4f", 0.75, 0.25, 0.2233], ["Cl", "2c", 0.25, 0.25, 0.5846]], "relaxed_in": "r²SCAN+rVV10", "starting_structure": "a calculated one, made by putting other elements into a structure from the Materials Project or the Crystallography Open Database and relaxing it with the learned potential PET-OMat"}, "ground_state": {"method": "r²SCAN+rVV10", "program": "our DFT code", "energy_above_hull_meV_per_atom": 0, "magnetic_order": "none"}, "run_times": {"this_property": ["Our DFT code, r²SCAN+rVV10 single point with Bader charges (14 atoms, 196 k-points): 27 s on 4 vCPUs (Intel Xeon)."]}}